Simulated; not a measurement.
{"subject": "Diffusion of one Mo adatom on one layer of pseudomorphic Ag on Pt(111)", "series": ["Adatoms on one layer of pseudomorphic Ag on Pt(111), in which the adatom changes", "Mo adatoms on Pt(111), with a pseudomorphic cap beneath them, in which the cap changes"], "substrate": "The cell has Ag₁₆Pt₄₈ and one adatom, in 11.08 × 11.08 Å at 60°, and is 22.3 Å high. It was cut from the fcc crystal (a = 3.918 Å in PBEsol), with close-packed rows along x, and its lowest 32 atoms are held. The added element's arrangement is a chosen model, begun on the sites that continue the metal's own stacking, and wasn't compared with others, such as mixed, clustered or misfitted ones. The clean slab was relaxed in each semilocal method, also from one random shake, which found nothing lower by over 0.02 eV. No other reconstruction was tried, whatever the real face does.", "method": {"PBEsol": "Plane-wave PAW in the DFT code, with a cutoff of 420 eV (the middle of a smooth one), 3 × 3 k-points centred on Γ, Gaussian smearing of 0.15 eV extrapolated to zero, and a dipole correction. Spin is collinear, with a free moment. Each site and saddle is converged to 0.03 eV/Å on DFT's own forces, and each saddle's DFT curvature along its path is negative or nearly zero, unless a doubt says otherwise. Forces had an SCF tolerance of 1e-6 eV an atom, which is looser than the default. Each energy had the default, and the program's search for lower electronic states. In a magnetic slab that search keeps the order of the slab's moments.", "r²SCAN+rVV10": "Converged in the same way at its own lattice constant (+0.2%), with a cutoff of 570 eV. Its points began at PBEsol's, and it had no search of its own for other sites or paths.", "RPBE": "Converged in the same way at its own lattice constant (+1.9%), with a cutoff of 420 eV. Its points began at PBEsol's, and it had no search of its own for other sites or paths.", "search": "The learned potential PET-MAD-S v1.6.0 and then PET-OMat-S v1.0.0, corrected to this case's 16 PBEsol points, proposed the structures. From 6 unlike places it found 2 sites and traced 1 path between sites, and 4 exchanges with one surface atom, of which DFT followed the lowest if it came within about 0.6 eV of the hops. Every energy here is DFT's, but which sites a saddle joins, and the stability of each point in other directions, rest on that corrected potential. An exchange that DFT didn't follow can still end far below the adatom's lowest site.", "left_out": "The energies have no zero-point or thermal part, and no spin–orbit coupling. The cell is neutral, and the surface has no defects but those named."}, "known_errors": ["No measurement on a strained, capped, alloyed or partly covered metal was compared. Against 87 measured barriers on flat faces, mostly of metals, r²SCAN+rVV10's median error is 26% (0.08 eV), more often too high than too low, which misses our mark of 20%. Between cases that share an adatom or a substrate and differ by over 0.1 eV, it has the right order in 169 of 186 pairs, with a mean error of 47% of the mean difference. The measurements have errors too, and those of different laboratories sometimes differ severalfold. On the 67 that all three have, the median errors are 25% in r²SCAN+rVV10, 26% in PBEsol and 19% in RPBE.", "Against 26 measured adsorption energies of metal atoms, nearly all on metals, r²SCAN+rVV10's median error is 26% (0.53 eV; always guessing the measured median gives 15%), and it binds too strongly in 21. That misses our mark of 10%.", "A harder search from other starts, begun on another potential, was made for 24 random cases of this sort. It changed none of 31 barriers by over 0.03 eV, and 2 more had a value in only one of the searches. Rearranged structures are only met by chance, and it met one over 0.1 eV below the usual search's lowest in 1 of those cases. In one its lowest site was 1.6 eV (20%) higher.", "In 15 random cases on flat metals, two more layers with a finer k-mesh and more vacuum changed barriers by a mean of 0.01 eV (2% of their mean size) and at most 0.03 eV, and adsorption energies by a mean of 0.04 eV (1% or less of their mean size) and at most 0.14 eV. In 1 case the larger cell gave no barrier. In one more the two cells' lowest sites were unlike structures, 2.8 eV apart.", "In 11 random cases on flat metals, a wider cell changed barriers by a mean of 0.01 eV (3% of their mean size) and at most 0.07 eV, and adsorption energies by a mean of 0.04 eV (1% of their mean size) and at most 0.11 eV. In one more the two cells' lowest sites were unlike structures, 1.1 eV apart."], "meanings": "An adsorption energy is from the clean slab and the free atom, and is negative where the atom binds. A barrier for hopping is the highest saddle on the lowest route that was found from the adatom's lowest site to a copy of it, less that site's energy. A structure counts as rearranged, and not as a site, if an atom of the slab has left its place, or if the adatom lies over 2 Å below where it would touch the slab from above (by covalent radii).", "doubts": ["Some of these results are doubtful; see the notes after them."], "energies_eV": {"barrier for hopping, in the easiest direction": {"PBEsol": 0.045, "r²SCAN+rVV10": 0.037, "RPBE": 0.026}, "adsorption energy": {"PBEsol": -2.461, "r²SCAN+rVV10": -2.194, "RPBE": -1.631}}, "agreement_between_methods": ["The barrier for hopping spans 0.019 eV among these 3 methods, or 53% of their mean size.", "The adsorption energy spans 0.830 eV among these 3 methods, or 40% of their mean size.", "They agree on the sign of each energy that more than one of them gives."], "rates_per_second": {"about": "At 25, 100, 250 and 400 °C, for crossing one copy of that saddle from the site that its barrier counts from, by transition-state theory with no tunnelling or recrossing. Every method takes PBEsol's prefactors, which treat the adatom alone, on a held slab, as a quantum harmonic oscillator. The prefactors haven't been checked against measurements, and an error of 0.1 eV in a barrier changes a rate 49-fold at 25 °C and 5.6-fold at 400 °C.", "hopping, in the easiest direction": {"prefactor": "1.3e12, 1.3e12, 1.3e12, 1.3e12 (from vibrations of 1.8, 1.8 and 4.1 THz at the site, and 2.4 and 4.2 THz across the saddle)", "note": "The barrier is under 3 kT from 25 °C in PBEsol, r²SCAN+rVV10 and RPBE. The motion is then no longer by separate hops, and the rate is only a scale.", "PBEsol": "2.3e11, 3.3e11, 5.0e11, 6.2e11", "r²SCAN+rVV10": "3.2e11, 4.3e11, 5.9e11, 7.1e11", "RPBE": "4.9e11, 6.0e11, 7.5e11, 8.6e11", "fastest_over_slowest": "2.1, 1.8, 1.5, 1.4"}}, "routes_in_PBEsol": {"barrier for hopping, in the easiest direction": "Routes of this height span the whole plane. On the corrected potential one of them has 2 moves, of 1.6 and 1.6 Å, and advances by (2.8, 0.0) Å."}, "sites_and_saddles_in_PBEsol": {"lowest site": {"place": "an fcc hollow (above no atom of the second layer)", "nearest_neighbours_A": "3 Ag at 2.74", "height_over_the_clean_slab's_outermost_atom_A": 2.17, "most_displaced_atom_of_the_slab": "Ag, by 0.04 Å", "adatom's_Bader_charge_e": 0.46, "adatom's_Hirshfeld_moment_muB": 4.25, "cell's_moment_muB": 4.57, "change_in_the_work_function_eV": -0.62, "atoms_around_the_adatom_A": "Mo 0.00 0.00 0.00; Ag -1.41 -0.81 -2.20; Ag 0.00 1.63 -2.20; Ag 1.41 -0.81 -2.20; Ag 0.00 -3.19 -2.13; Ag -2.76 1.59 -2.13; Ag 2.76 1.59 -2.13"}, "saddle of the hop": {"energy_over_the_lowest_site_eV": 0.045, "place": "a bridge", "nearest_neighbours_A": "2 Ag at 2.68, 1 Ag at 3.06, 1 Ag at 3.20", "height_over_the_clean_slab's_outermost_atom_A": 2.17, "most_displaced_atom_of_the_slab": "Ag, by 0.11 Å", "adatom's_Bader_charge_e": 0.45, "adatom's_Hirshfeld_moment_muB": 4.27, "cell's_moment_muB": 4.66, "change_in_the_work_function_eV": -0.61, "adatom's_rough_share_of_the_motion_along_the_path": 0.98, "atoms_around_the_adatom_A": "Mo 0.00 0.00 0.00; Ag 1.44 0.09 -2.26; Ag -1.45 0.09 -2.25; Ag 0.00 -2.26 -2.06; Ag 0.00 2.44 -2.06; Ag 2.78 -2.31 -2.14; Ag -2.78 -2.31 -2.14"}, "other site 1": {"energy_over_the_lowest_site_eV": 0.022, "place": "an hcp hollow (above an atom of the second layer)", "nearest_neighbours_A": "2 Ag at 2.74, 1 Ag at 2.75", "height_over_the_clean_slab's_outermost_atom_A": 2.19, "most_displaced_atom_of_the_slab": "Ag, by 0.04 Å", "adatom's_Bader_charge_e": 0.46, "adatom's_Hirshfeld_moment_muB": 4.28, "cell's_moment_muB": 4.63, "change_in_the_work_function_eV": -0.62, "atoms_around_the_adatom_A": "Mo 0.00 0.00 0.00; Ag -1.40 0.80 -2.22; Ag 1.41 0.80 -2.21; Ag 0.01 -1.63 -2.21; Ag 0.01 3.18 -2.14; Ag -2.76 -1.61 -2.15; Ag 2.77 -1.61 -2.15"}}, "clean_surface": {"work_function_eV": {"PBEsol": 4.84, "r²SCAN+rVV10": 4.78, "RPBE": 4.47}, "top_layer's_d_band_centre_from_the_Fermi_level_eV": {"PBEsol": {"Ag": -3.89}}, "largest_Hirshfeld_moment_of_an_atom_muB": {"PBEsol": 0.0, "r²SCAN+rVV10": 0.28, "RPBE": 0.0}}, "free_atom": {"moment_muB": {"PBEsol": 6.0, "r²SCAN+rVV10": 6.0, "RPBE": 6.0}}, "notes_on_the_results": {"doubts": ["The clean slab is magnetic in r²SCAN+rVV10 (up to 0.28 μB on an atom), but not in PBEsol and RPBE. That magnetism may be an error of the functional, which its values then carry."]}, "run_times": ["r²SCAN+rVV10 relaxation of a bulk metal in the DFT code (1 atoms): 10 s on 8 vCPUs (AMD EPYC).", "r²SCAN+rVV10 relaxation of a clean slab (64 atoms): 1,528 s on 16 vCPUs (AMD EPYC).", "PBEsol relaxation of a bulk metal in the DFT code (1 atoms): 7 s on 8 vCPUs (AMD EPYC).", "PBEsol relaxation of a clean slab, 2 runs (64 atoms): 36 to 201 s each on 16 vCPUs (AMD EPYC).", "search for sites and paths on the learned potential PET-MAD-S v1.6.0 (65 atoms): 258 s on 8 vCPUs (Intel Xeon).", "PBEsol single points that steer the search in the DFT code, 6 runs (65 atoms): 132 to 286 s each on 16 vCPUs (AMD EPYC, Intel Xeon).", "search for sites and paths on the learned potential PET-OMat-S v1.0.0, corrected to the DFT points so far, 4 runs (65 atoms): 74 to 316 s each on 8 vCPUs (AMD EPYC, Intel Xeon).", "PBEsol points that settle a minimum, and its search for lower states, in the DFT code, 2 runs (65 atoms): 213 to 315 s each on 16 vCPUs (AMD EPYC).", "PBEsol points that settle a saddle, and its search for lower states, in the DFT code (65 atoms): 225 s on 16 vCPUs (AMD EPYC).", "PBEsol single point of a clean slab, with the search for lower states, in the DFT code (64 atoms): 176 s on 16 vCPUs (AMD EPYC).", "PBEsol states of a free atom in the DFT code (1 atoms): 10 s on 8 vCPUs (AMD EPYC).", "PBEsol single points for the adatom's vibrations in the DFT code, 2 runs (65 atoms): 249 to 368 s each on 16 vCPUs (AMD EPYC).", "r²SCAN+rVV10 single point of a clean slab, with the search for lower states, in the DFT code (64 atoms): 510 s on 16 vCPUs (AMD EPYC).", "r²SCAN+rVV10 states of a free atom in the DFT code (1 atoms): 34 s on 8 vCPUs (AMD EPYC).", "r²SCAN+rVV10 points that settle a minimum, and its search for lower states, in the DFT code, 2 runs (65 atoms): 1,060 to 1,120 s each on 16 vCPUs (AMD EPYC).", "r²SCAN+rVV10 points that settle a saddle, and its search for lower states, in the DFT code (65 atoms): 1,455 s on 16 vCPUs (Intel Xeon).", "RPBE relaxation of a bulk metal in the DFT code (1 atoms): 8 s on 8 vCPUs (AMD EPYC).", "RPBE relaxation of a clean slab, 2 runs (64 atoms): 39 to 215 s each on 16 vCPUs (AMD EPYC).", "RPBE single point of a clean slab, with the search for lower states, in the DFT code (64 atoms): 204 s on 16 vCPUs (AMD EPYC).", "RPBE states of a free atom in the DFT code (1 atoms): 9 s on 8 vCPUs (AMD EPYC).", "RPBE points that settle a minimum, and its search for lower states, in the DFT code, 2 runs (65 atoms): 449 to 711 s each on 16 vCPUs (Intel Xeon).", "RPBE points that settle a saddle, and its search for lower states, in the DFT code (65 atoms): 595 s on 16 vCPUs (AMD EPYC)."]}